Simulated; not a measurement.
{"formula": "CaPd3P", "space_group": "P4/nmm", "property": "optical response and colour of a metal", "method": {"name": "r²SCAN", "program": "dft", "known_error": "In our tests on 21 metals, its reflectance near 633 nm missed the measured one by 4 percentage points in the median, but by 19 to 28 in copper, TiN and AuAl₂, and in an earlier test by 38 in VN."}, "notes": ["The spectrum is that of independent particles, without local fields or spin–orbit coupling. The free electrons' damping isn't calculated, but taken as 0.1 eV. The transitions between bands are smeared by 0.1 eV, and their lifetimes, which would smooth peaks and dips, are left out.", "A reflectance is a flat surface's at normal incidence, and the colour is that of its mirror reflection in daylight. They and ε are means over polarisations. The film is free-standing and has that mean ε, and the sunlight is AM1.5G. The sphere is far smaller than the wavelength, and a value for a range is a mean over photon energy. The dip is the lowest clear local minimum from 390 to 750 nm, and its place is only rough.", "The lowest plasmon is taken as the first energy at which ε₁ rises through zero with an ε₂ under 2, or under 5 if that zero is sharp. The strongest peak of energy loss can lie far higher. Over 8 eV ε₁ often grazes zero, so the plasmon can be many eV wide, and another zero could have counted. Its energy hasn't been tested against measurement."], "values": {"unscreened_plasma_energy_of_free_electrons_eV": 3.43, "least_unscreened_plasma_energy_over_polarisations_eV": 3.35, "polarisation_of_plasmon_and_onset": "none, as they are those of the mean ε", "lowest_plasmon_eV": 12.37, "interband_onset_eV": null, "reflectance_percent": {"450 nm": 51, "550 nm": 52, "633 nm": 49, "650 nm": 50}, "permittivity_at_633_nm": {"ε1": 1.1, "ε2": 18}, "dip_in_reflectance": {"wavelength_nm": 410, "reflectance_percent": 44}, "interband_ε2": {"0.5 eV": 29, "0.75 eV": 26, "1 eV": 29, "1.25 eV": 23, "1.5 eV": 23, "2 eV": 18, "3 eV": 11, "5 eV": 4.7}, "colour_CIELAB": {"L*": 77, "a*": -3, "b*": 1, "C*": 3}, "sunlight_absorbed_by_an_opaque_piece_percent": 47, "daylight_through_a_10_nm_film_percent": 26, "width_of_hyperbolic_range_eV": 0.0, "absorption_of_a_small_sphere_in_water_um2_per_um3": {"400 to 700 nm": 18, "700 to 1350 nm": 5.7}, "mean_interband_ε2_from_800_to_2500_nm": 26}, "structure": {"origin_choice": 2, "cell": {"a": 5.737, "c": 5.349}, "sites": [["Ca", "2a", 0.75, 0.25, 0], ["Pd", "2c", 0.25, 0.25, 0.1471], ["Pd", "4e", 0, 0, 0.5], ["P", "2c", 0.25, 0.25, 0.7273]], "relaxed_in": "r²SCAN", "starting_structure": "a calculated one, made by putting other elements into a structure from the Materials Project or the Crystallography Open Database and relaxing it with the learned potential PET-OMat"}, "ground_state": {"method": "r²SCAN", "program": "dft", "energy_above_hull_meV_per_atom": 0, "magnetic_order": "none"}, "notes_on_the_results": {"notes": ["The free electrons' plasma energy is 3.43 eV (3.3 across c and 3.6 along c). The mean ε₁ first rises through zero at 0.66 eV, but with an ε₂ of 32 that is too damped to count as a plasmon. The lowest zero that is sharp, or has little loss, is the plasmon at 12.37 eV.", "Up to 8 eV, the mean ε₂ of the transitions between bands has local peaks of 30 at 0.6 eV and 5.0 at 6.8 eV. It is already over 1 at 0.3 eV, the lowest energy that is looked at, so no onset is given. A clear window, in which it stays under 1 just above the plasmon, is looked for only where the plasmon lies under 5 eV.", "At 633 nm, by axis, ε is 2.2 + 12i across c and −0.98 + 29i along c. Depending on the polarisation, it reflects 43% across c and 60% along c, a contrast of 17 points.", "The absorption of a small sphere of it in water has no strong, clear peak between 0.5 and 5 eV, but rises to 78 μm² per μm³ by 5 eV. The sphere's plasmon needs ε₁ near −3.5 and a small ε₂.", "From 4.12 eV to 5.33 eV, ε₁ is negative for one polarisation and positive for another, and that is the widest of several such stretches. But to count as hyperbolic it has to be larger in size than ε₂ in both, and no such range is 0.05 eV wide. Within that stretch it comes nearest at 4.28 eV, where ε is −0.96 + 5.9i across c and 0.87 + 5.2i along c."]}, "run_times": {"this_property": ["r²SCAN single point with independent-particle optics (10 atoms, 320 k-points, 80-point k-mesh for the optics, 163 bands, k·p interpolation between the k-points): 2.0 min on 4 vCPUs (AMD EPYC)."]}}